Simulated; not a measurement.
{"formula": "CdGa4P4S", "space_group": "R3m", "property": "refractive index and optical absorption", "method": {"name": "r²SCAN by independent particles, moved to HSE06's gap, without excitons, local fields, phonons or spin–orbit coupling", "program": "dft", "known_error": "In our tests on 54 crystals with direct gaps over 1.2 eV, it missed the refractive index measured below the gap by 3% on average, while Abbe numbers were about a quarter too high, and absorption near the edge was often only half the measured."}, "notes": ["The onsets share the error of HSE06's gap. In our tests on 150 semiconductors to which it gave 1 to 4 eV, HSE06 missed the measured gap by 0.3 eV on average, and was up to about 1 eV too narrow in ionic ones.", "The remaining notes are on the crystal's structure and ground state.", "The gap in r²SCAN is typically 20 to 30% too narrow, by our tests."], "values": {"refractive_index_at_long_wavelengths": 2.86, "electronic_permittivity": 8.16, "refractive_index_at_589_nm": 3.13, "birefringence_at_long_wavelengths": 0.009, "birefringence_at_589_nm": 0.005, "abbe_number": null, "onset_of_direct_absorption_at_1_per_μm_eV": 2.51, "onset_above_band_gap_eV": 0.15, "onset_of_direct_absorption_at_10_per_μm_eV": 3.31, "direct_absorption_at_589_nm_per_μm": 0, "efficiency_of_an_ideal_solar_cell_0.5_μm_thick_by_direct_absorption_percent": 11.7}, "structure": {"cell": {"a": 3.885, "c": 48.454}, "sites": [["Cd", "3a", 0, 0, 0], ["Ga", "3a", 0, 0, 0.1969], ["Ga", "3a", 0, 0, 0.4007], ["Ga", "3a", 0, 0, 0.5947], ["Ga", "3a", 0, 0, 0.7988], ["P", "3a", 0, 0, 0.0516], ["P", "3a", 0, 0, 0.2459], ["P", "3a", 0, 0, 0.4497], ["P", "3a", 0, 0, 0.8478], ["S", "3a", 0, 0, 0.6421]], "relaxed_in": "r²SCAN", "starting_structure": "a calculated one, made by putting other elements into a structure from the Materials Project or the Crystallography Open Database and relaxing it with the learned potential PET-OMat"}, "ground_state": {"method": "r²SCAN", "program": "dft", "energy_above_hull_meV_per_atom": 21, "magnetic_order": "none"}, "notes_on_the_results": {"notes": ["Every transition is moved up by 0.45 eV, which makes the least direct gap 2.36 eV, as in HSE06. That is also its band gap.", "The transition across r²SCAN's least direct gap, at Γ, is weak: its Kane energy 2|p|²/m is 0.19 eV, as a mean over polarisations (0.29 across c and 0.00 along c). That is summed over the 2 transitions within about 0.03 eV of the lowest. The first transition at that point whose mean Kane energy is 1 eV or more lies 0.04 eV higher.", "Some polarisation reaches 1 per μm at 2.46 eV, and at 2.61 eV all of them do, a spread of 0.15 eV. By axis, it is first reached at 2.46 eV across c and 2.61 eV along c.", "Up to 9 eV, the mean ε₂, smoothed, has a peak of 23 at 5.3 eV.", "The mean index rises by 0.2789 from 656 to 486 nm, for an Abbe number of 7.6, which doesn't count, since the crystal absorbs at or near those wavelengths.", "Sunlight (AM1.5G) offers 8.0 mA/cm² above the band gap of 2.36 eV, of which a film 500 nm thick on a mirror, with no reflection at its front, absorbs 6.2. With only the radiative loss of a perfect absorber with that gap, a film's efficiency would be 11.7%."]}, "run_times": {"this_property": ["HSE06 single point with band energies (10 atoms, 49 k-points, bands at 1 k-point): 35 s on 16 vCPUs (AMD EPYC).", "r²SCAN single point with independent-particle optics, 2 runs (10 atoms, 100 k-points): 14 s (1 k-point for the optics, 17 empty bands) and 1.8 min (41 empty bands) on 4 vCPUs (AMD EPYC).", "Together these used 17 vCPU-minutes."]}}